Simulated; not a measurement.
{"formula": "TaNiPt4", "space_group": "Cmmm", "property": "electric field gradients and quadrupole couplings", "method": {"name": "r²SCAN", "program": "our DFT code", "known_error": "These runs use's own PAW data, which differ from the ground state's."}, "notes": ["The gradients are for atoms at rest. Vzz is the tensor's principal value of largest size. A coupling is the size of eQVzz/h, for the isotope's tabulated quadrupole moment Q (Stone, IAEA, INDC(NDS)-0833, 2021). A site's number counts its element's sites in the structure's order.", "Spin–orbit coupling is left out, which can move the gradients at and beside Ta and Pt. In our tests it moved some heavy elements' by next to nothing, and Bi's in Bi₂Se₃ by over half."], "caution": "Some of these results are doubtful; see the notes after them.", "values": {"sites": {"Ta": {"Vzz_1e21_V_per_m2": -10.5, "asymmetry": 0.19, "isotope": "181Ta", "quadrupole_coupling_size_MHz": 804, "highest_NQR_line_MHz": 172}, "Ni": {"Vzz_1e21_V_per_m2": -4.36, "asymmetry": 0.2, "isotope": "61Ni", "quadrupole_coupling_size_MHz": 17.1, "highest_NQR_line_MHz": 8.59}, "Pt1": {"Vzz_1e21_V_per_m2": -9.97, "asymmetry": 0.64, "Vzz_axis": "along c"}, "Pt2": {"Vzz_1e21_V_per_m2": -4.92, "asymmetry": 0.49, "Vzz_axis": "along a"}}}, "structure": {"cell": {"a": 3.883, "b": 11.737, "c": 3.901}, "sites": [["Ta", "2a", 0, 0, 0], ["Ni", "2c", 0.5, 0, 0.5], ["Pt", "4i", 0, 0.3453, 0], ["Pt", "4j", 0, 0.1607, 0.5]], "relaxed_in": "r²SCAN", "starting_structure": "a guess, made by putting other elements into another crystal's structure, and relaxing or resizing it with learned potentials"}, "ground_state": {"method": "r²SCAN", "program": "our DFT code", "energy_above_hull_meV_per_atom": 0, "magnetic_order": "none"}, "notes_on_the_results": {"notes": ["By Löwdin's projections in our DFT code, Pt1's d orbitals hold 8.96 electrons, and dxy + dx²−y² − (dxz + dyz)/2 − dz² is −0.02, with z along the axis of Vzz; Pt2's d orbitals hold 8.95 electrons, and dxy + dx²−y² − (dxz + dyz)/2 − dz² is −0.02, with z along the axis of Vzz. These counts move charge from anions to cations, so they compare only between sites with like neighbours, and to about 0.03 electron. A positive imbalance makes Vzz more positive, but uneven p orbitals, which aren't counted, often outweigh it.", "The gradient at Pt1 and Pt2 is what is left of large parts that cancel.", "The gradient at Ni is less sure than the known error says. In our repeats of gradients over 0.3 × 10²¹ V/m² that passed our other checks, our DFT code's and VASP's sizes differed by over a quarter at 17 of 48 sites of Ni, against 4% of the sites of most other elements.", "At Ta and Ni, a coarser mesh of k-points may change the gradient by up to a quarter, or by 0.04 × 10²¹ V/m² where it is small.", "We haven't compared a gradient at Pt1 and Pt2 with measurement, so the known error doesn't cover it."]}, "run_times": {"this_property": ["Our DFT code, r²SCAN single point with electric field gradients (6 atoms, 4,500 k-points): 2.0 min on 4 vCPUs (Intel Xeon).", "Our DFT code, r²SCAN single point with electric field gradients on a coarser k-mesh as a check (6 atoms, 2,112 k-points): 3.0 min on 4 vCPUs (Intel Xeon).", "Our DFT code, r²SCAN single point (6 atoms, 972 k-points): 27 s on 4 vCPUs (AMD EPYC).", "Together these used 22 vCPU-minutes."]}}